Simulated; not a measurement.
{"material": "amorphous Si₅₀P₂₀Ti₁₆B₁₄ oxide", "family": "silicate glasses and oxynitrides", "design": {"base": "Si", "second": "P", "second_percent": 20, "third": "Ti", "third_percent": 16, "fourth": "B", "fourth_percent": 14, "nitrogen": 0}, "nominal_atomic_percent": {"B": 4.62, "O": 67.0, "P": 6.6, "Si": 16.5, "Ti": 5.28}, "method": "One cell of this glass, which learned potentials quenched from the melt and DFT then relaxed. One cell's values scatter about the glass's. Springs kept the hot anions from pairing. So fast a quench leaves more disorder than a real glass has, and the composition may really crystallise or unmix. VASP then calculated the cells in r²SCAN+rVV10 at one k-point, without spin. A cell counts as relaxed if no force is over 0.15 eV/Å. A learned potential proposes how the ions follow a strain or a field, and directions in which it slides are pinned. That can leave one cell's modulus a fifth too high. The moduli are Voigt's averages, an upper bound. Neighbours are counted within 1.32 times the cation's usual distance to its three nearest anions, and their means are over the cations. The mean bond length averages each kind of bond's median. The formation energy is from the elements' crystals and molecules, whose runs had their own cutoff and k-meshes, with no correction. The electrons' responses are plain r²SCAN's. The spectrum is of independent electrons on a finer mesh, with the empty bands raised by HSE06's shift. Tauc's line is fitted where α is 30,000 to 200,000 per cm, and no gap is given where it ends well below the cells' lowest transitions. The index is at 633 nm, from ε∞ in a finite field, with that spectrum's dispersion.", "check_against_measurements": {"summary": "Against measurements on dense films and bulk glasses of oxides and oxynitrides, this method's mean error, and its root-mean-square error in a change, were: density 1% low and 5% (45 cases); Young's modulus 18% low and 21% (29 cases); index 1% high and 3% (34 cases); dielectric constant κ 3% low and 37% (76 cases); Tauc gap 13% low and 23% (31 cases, and 1 with no value). Over amorphous materials of all sorts, they were 1% high and 2% for 50 bond lengths, and 1% high and 13% for 53 coordination numbers. No formation energy or thermal conductivity was compared.", "properties": {"density": {"bar": "met", "least_change_taken_as_resolved": "12%"}, "Young's modulus": {"bar": "missed, with an error in a change of 21% (23% among films), against a bar of 11% and 64% for predicting no change", "least_change_taken_as_resolved": "26%"}, "refractive index": {"bar": "missed, with an error in a change of 4.1% among films, against a bar of 3.5% and 19% for predicting no change", "least_change_taken_as_resolved": "7%"}, "dielectric constant κ": {"bar": "missed, with an error in a change of 37% (45% among films), against a bar of 15% and 90% for predicting no change", "least_change_taken_as_resolved": "57%"}, "Tauc gap": {"bar": "missed, with an error in a change of 23%, against a bar of 9% and 39% for predicting no change", "least_change_taken_as_resolved": "26%"}, "mean bond length": {"bar": "missed, with an error in a change of 2.7% among films, against a bar of 2% and 22% for predicting no change", "least_change_taken_as_resolved": "4%"}, "mean coordination number": {"bar": "missed, with an error in a change of 13% (15% among films), against a bar of 10% and 69% for predicting no change", "least_change_taken_as_resolved": "17%"}}}, "atoms_in_the_cell": {"B": 5, "O": 69, "P": 7, "Si": 17, "Ti": 5}, "density_g_per_cm3": 2.474, "youngs_modulus_gpa": 65.623, "mean_coordination": 4.059, "mean_bond_length_angstrom": 1.624, "formation_energy_ev_per_atom": -2.816, "static_dielectric_constant": 5.387, "refractive_index": 1.604, "tauc_gap_ev": 4.856, "bulk_modulus_gpa": 39.994, "shear_modulus_gpa": 26.752, "electronic_dielectric_constant": 2.518, "hse06_gap_between_levels_at_gamma_ev": 4.155, "failures": [], "structure_from_the_learned_potential": {"cubic_cell_side_angstrom": 11.139, "positions_angstrom": {"B": [[7.261, 10.104, 0.418], [0.629, 9.138, 10.747], [3.859, 0.706, 2.266], [10.85, 2.315, 7.611], [6.102, 1.656, 1.965]], "O": [[0.536, 4.255, 4.707], [4.148, 7.996, 0.996], [4.187, 6.771, 7.268], [5.168, 1.057, 8.589], [9.507, 2.608, 7.323], [8.178, 2.621, 4.974], [2.356, 5.136, 8.991], [3.93, 5.447, 4.622], [10.623, 8.321, 10.591], [1.924, 11.069, 4.9], [6.816, 2.506, 7.147], [1.25, 10.007, 7.222], [9.214, 6.635, 0.517], [4.006, 0.649, 3.626], [1.997, 5.34, 6.375], [8.487, 8.174, 3.278], [5.004, 3.662, 3.145], [4.732, 7.65, 9.691], [0.019, 7.824, 7.784], [9.16, 1.913, 2.7], [7.633, 5.758, 2.341], [1.323, 9.632, 9.726], [6.653, 9.225, 5.203], [0.657, 3.527, 0.07], [7.696, 0.325, 8.224], [7.82, 4.481, 0.019], [10.628, 5.468, 6.534], [0.945, 9.532, 0.87], [6.937, 2.28, 1.093], [9.042, 5.91, 4.468], [0.019, 2.135, 9.047], [2.44, 2.496, 4.649], [10.145, 10.715, 9.008], [0.079, 0.183, 2.397], [7.157, 2.447, 9.693], [4.334, 5.884, 2.17], [8.68, 7.221, 6.689], [4.357, 8.08, 5.013], [3.663, 3.128, 8.117], [2.673, 0.356, 1.635], [6.495, 6.831, 4.443], [8.14, 10.631, 10.666], [6.554, 1.406, 3.225], [10.82, 9.267, 5.631], [1.784, 7.941, 5.951], [0.186, 1.027, 7.115], [7.511, 10.321, 1.721], [6.709, 6.767, 8.264], [10.719, 1.29, 4.676], [0.099, 5.924, 10.296], [6.156, 9.402, 11.112], [3.358, 3.772, 10.624], [0.572, 2.701, 2.669], [2.544, 4.372, 2.861], [6.54, 6.822, 0.225], [9.134, 6.694, 9.236], [4.901, 1.151, 1.508], [2.497, 7.505, 2.906], [5.799, 8.801, 3.033], [8.118, 4.672, 6.595], [8.113, 8.995, 8.609], [4.907, 5.047, 9.058], [2.374, 6.268, 0.681], [9.415, 2.375, 11.075], [2.516, 0.818, 8.677], [3.832, 1.136, 6.33], [0.684, 3.358, 7.103], [0.62, 0.88, 11.095], [8.372, 11.125, 4.304]], "P": [[10.105, 6.894, 10.412], [3.598, 4.224, 9.186], [5.75, 8.241, 4.465], [4.05, 4.752, 3.266], [3.241, 6.989, 1.763], [0.626, 8.634, 6.728], [0.712, 4.594, 6.224]], "Si": [[7.743, 5.89, 0.757], [7.931, 6.695, 3.611], [10.668, 1.524, 3.092], [1.541, 3.424, 3.717], [8.579, 10.459, 9.114], [7.853, 2.857, 11.071], [5.431, 7.981, 11.114], [3.757, 1.458, 7.918], [10.963, 2.263, 10.638], [8.046, 1.507, 3.831], [5.143, 6.611, 8.533], [6.697, 1.558, 8.441], [8.195, 3.055, 6.515], [1.167, 11.102, 1.232], [9.106, 5.811, 6.061], [8.146, 7.484, 8.171], [3.098, 1.032, 4.894]], "Ti": [[7.545, 9.73, 3.447], [0.306, 11.061, 5.643], [0.831, 0.005, 8.767], [3.196, 6.781, 5.769], [1.684, 4.924, 10.761]]}}, "structure_relaxed_by_dft": {"cubic_cell_side_angstrom": 11.197, "positions_angstrom": {"B": [[7.319, 10.128, 0.431], [0.631, 9.204, 10.8], [3.858, 0.739, 2.282], [10.914, 2.329, 7.638], [6.126, 1.67, 1.964]], "O": [[0.551, 4.295, 4.752], [4.19, 7.983, 0.975], [4.248, 6.788, 7.305], [5.186, 1.106, 8.638], [9.565, 2.608, 7.349], [8.213, 2.62, 5.009], [2.364, 5.167, 9.036], [3.89, 5.49, 4.641], [10.706, 8.343, 10.641], [1.94, 11.139, 4.962], [6.878, 2.507, 7.199], [1.26, 10.064, 7.28], [9.259, 6.677, 0.487], [4.002, 0.691, 3.648], [1.988, 5.394, 6.432], [8.526, 8.22, 3.299], [5.0, 3.7, 3.195], [4.794, 7.68, 9.73], [0.052, 7.863, 7.814], [9.189, 1.911, 2.731], [7.71, 5.803, 2.344], [1.308, 9.708, 9.772], [6.678, 9.25, 5.215], [0.664, 3.539, 0.06], [7.702, 0.309, 8.322], [7.884, 4.49, 0.038], [10.679, 5.494, 6.564], [0.939, 9.613, 0.866], [6.972, 2.271, 1.079], [9.086, 5.939, 4.5], [0.016, 2.143, 9.084], [2.417, 2.51, 4.677], [10.192, 10.775, 9.015], [0.073, 0.217, 2.396], [7.21, 2.469, 9.743], [4.328, 5.904, 2.2], [8.731, 7.244, 6.727], [4.398, 8.084, 5.022], [3.673, 3.163, 8.16], [2.667, 0.387, 1.655], [6.539, 6.86, 4.45], [8.227, 10.618, 10.737], [6.576, 1.451, 3.235], [10.924, 9.308, 5.672], [1.847, 8.009, 6.019], [0.206, 1.045, 7.137], [7.529, 10.39, 1.74], [6.772, 6.773, 8.322], [10.758, 1.277, 4.703], [0.091, 5.942, 10.356], [6.224, 9.406, 11.184], [3.361, 3.792, 10.658], [0.535, 2.735, 2.711], [2.537, 4.386, 2.882], [6.581, 6.818, 0.217], [9.215, 6.74, 9.27], [4.911, 1.175, 1.523], [2.499, 7.569, 2.855], [5.831, 8.822, 3.042], [8.181, 4.681, 6.63], [8.173, 9.029, 8.639], [4.915, 5.073, 9.109], [2.407, 6.271, 0.666], [9.467, 2.378, 11.122], [2.515, 0.843, 8.7], [3.845, 1.184, 6.366], [0.682, 3.395, 7.138], [0.611, 0.893, 11.145], [8.369, 11.18, 4.329]], "P": [[10.17, 6.932, 10.455], [3.604, 4.253, 9.228], [5.782, 8.264, 4.472], [4.035, 4.782, 3.297], [3.258, 7.011, 1.747], [0.667, 8.689, 6.78], [0.716, 4.633, 6.269]], "Si": [[7.802, 5.911, 0.756], [7.987, 6.73, 3.629], [10.703, 1.535, 3.12], [1.527, 3.448, 3.746], [8.626, 10.493, 9.166], [7.901, 2.865, 11.131], [5.483, 7.994, 11.164], [3.77, 1.489, 7.961], [11.017, 2.273, 10.678], [8.063, 1.513, 3.858], [5.199, 6.627, 8.582], [6.73, 1.572, 8.501], [8.248, 3.06, 6.551], [1.165, 11.182, 1.234], [9.155, 5.833, 6.096], [8.204, 7.512, 8.212], [3.106, 1.06, 4.931]], "Ti": [[7.577, 9.774, 3.457], [0.307, 11.12, 5.675], [0.829, 0.015, 8.802], [3.225, 6.816, 5.836], [1.677, 4.949, 10.807]]}}, "run_times": ["melt and quench on the learned potential PET-MAD-S 1.6 (with VASP's single points, to correct its pressure), 6 runs (97 to 103 atoms): 5,817 to 14,635 s each on 4 vCPUs (AMD EPYC).", "r²SCAN+rVV10 relaxation in VASP, 6 runs (97 to 103 atoms): 268 to 4,377 s each on 16 vCPUs (AMD EPYC, Intel Xeon).", "r²SCAN response to a field in VASP, 4 runs (97 to 103 atoms): 906 to 2,804 s each on 16 vCPUs (AMD EPYC, Intel Xeon).", "r²SCAN response to a field in VASP (again, by damped steps, as the Born charges had missed their sum rule), 2 runs (103 atoms): 2,741 to 3,158 s each on 16 vCPUs (AMD EPYC).", "r²SCAN+rVV10 force constants in VASP, 4 runs (97 to 103 atoms): 552 to 4,215 s each on 16 vCPUs (AMD EPYC, Intel Xeon).", "r²SCAN+rVV10 elastic constants in VASP, 6 runs (97 to 103 atoms): 818 to 1,370 s each on 16 vCPUs (AMD EPYC, Intel Xeon).", "HSE06 levels in VASP, 4 runs (97 to 103 atoms): 169 to 237 s each on 16 vCPUs (AMD EPYC, Intel Xeon).", "r²SCAN optical spectrum in VASP, 4 runs (97 to 103 atoms): 699 to 851 s each on 16 vCPUs (AMD EPYC)."]}